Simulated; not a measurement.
{"material": "amorphous B₅₀Si₂₉Zn₁₄P₇ oxide", "nominal_atomic_percent": {"B": 18.9, "O": 62.19, "P": 2.65, "Si": 10.96, "Zn": 5.29}, "how_its_cells_were_made": "The learned potential PET-MAD-S 1.6 cooled 6 melts of about 100 atoms (starting temperature 3700 to 4300 K) at 100 to 120 K/ps, with its pressure corrected to DFT's, to 45% of their starting temperature, and then to 300 K in a few ps. VASP, in r²SCAN+rVV10 without spin, then relaxed each glass's atoms and volume at 0 K. Springs kept the hot anions from pairing. So fast a quench leaves more disorder than a real glass has, and the composition may really crystallise or unmix.", "caution": "Some of these results are doubtful; see the notes after them.", "cell": "Number 2 of 6. One cell's values scatter about the glass's.", "atoms_in_the_cell": {"B": 19, "O": 63, "P": 3, "Si": 11, "Zn": 5}, "structure": {"method": "A learned potential's quench, last relaxed in r²SCAN+rVV10 by our DFT code.", "cubic_cell_side_angstrom": 10.996, "positions_angstrom": {"B": [[3.65, 9.88, 6.34], [0.05, 4.24, 5.0], [6.38, 6.72, 10.61], [4.06, 6.5, 9.85], [2.3, 7.74, 10.9], [6.86, 8.72, 0.92], [10.04, 9.3, 7.94], [7.61, 0.96, 7.86], [6.35, 4.47, 10.44], [0.26, 7.76, 9.47], [10.25, 10.51, 5.87], [4.49, 0.39, 10.61], [6.71, 7.02, 5.62], [10.13, 4.03, 0.03], [6.88, 8.2, 7.85], [4.93, 9.63, 8.68], [1.76, 3.25, 8.25], [5.76, 3.95, 1.83], [7.73, 2.37, 5.79]], "O": [[6.9, 5.64, 9.89], [4.69, 10.26, 9.88], [8.0, 3.71, 5.46], [5.97, 8.76, 8.71], [5.73, 6.73, 4.71], [9.7, 9.52, 6.63], [10.9, 3.02, 5.66], [0.25, 4.3, 0.57], [9.02, 4.86, 7.61], [6.55, 4.36, 0.78], [3.87, 2.57, 5.47], [7.83, 6.32, 5.77], [7.95, 0.92, 9.29], [10.22, 10.44, 4.49], [3.96, 1.53, 10.05], [6.3, 1.44, 2.95], [3.71, 5.06, 4.26], [10.85, 0.55, 6.51], [1.78, 1.18, 4.94], [2.13, 5.49, 6.35], [1.2, 9.39, 3.58], [9.59, 10.09, 8.99], [4.06, 9.74, 7.62], [10.11, 5.2, 5.19], [7.82, 9.68, 1.01], [5.02, 6.78, 10.8], [6.24, 2.16, 5.67], [3.71, 1.13, 3.21], [2.04, 7.02, 4.15], [7.19, 10.17, 4.0], [9.11, 3.85, 10.3], [4.8, 0.42, 0.94], [6.47, 8.15, 6.45], [4.08, 10.97, 5.61], [4.34, 6.41, 8.59], [2.78, 8.99, 5.76], [8.27, 1.41, 4.89], [10.08, 7.93, 3.89], [5.23, 4.34, 6.62], [4.8, 3.0, 1.62], [5.95, 4.58, 3.03], [3.03, 3.64, 8.8], [9.63, 0.32, 0.09], [3.04, 8.35, 0.86], [8.06, 7.77, 8.24], [8.68, 0.77, 2.42], [0.7, 3.95, 8.65], [1.74, 2.21, 7.37], [10.38, 1.52, 9.05], [10.64, 6.6, 9.77], [8.1, 2.07, 7.23], [1.13, 4.47, 4.2], [6.93, 10.93, 7.39], [4.88, 2.11, 7.71], [2.7, 6.47, 10.39], [1.22, 8.31, 10.32], [5.65, 8.87, 1.5], [4.53, 6.64, 2.37], [10.29, 9.74, 2.1], [10.97, 8.38, 8.27], [7.22, 7.59, 0.2], [3.72, 8.92, 3.29], [5.55, 3.67, 9.7]], "P": [[5.1, 2.87, 6.36], [10.64, 9.23, 3.55], [9.42, 0.51, 9.58]], "Si": [[2.45, 8.55, 4.22], [0.82, 1.78, 6.1], [4.27, 8.17, 1.94], [7.59, 0.69, 3.62], [8.72, 5.0, 6.02], [3.37, 1.17, 4.76], [4.36, 2.75, 9.12], [2.23, 5.52, 4.76], [4.91, 1.47, 2.18], [5.01, 5.75, 3.63], [9.06, 10.58, 1.43]], "Zn": [[8.86, 6.22, 8.95], [6.89, 10.07, 5.78], [1.09, 5.25, 10.04], [9.71, 3.24, 8.39], [3.72, 5.4, 7.22]]}}, "density": {"method": "The volume that VASP's r²SCAN+rVV10 gave after the learned potential's quench.", "known_error": "It was 4% from the measured density (root mean square) in 45 oxide glasses and dense films.", "g_per_cm3": 2.43}, "thermal_conductivity": {"method": "Calculated by the harmonic theory of Allen and Feldman, in r²SCAN+rVV10 without spin, by our plane-wave PAW DFT code. That relaxed the cell's atoms again at its volume, to 0.003 eV/Å, and found its force constants by perturbation theory, at 500 eV and Γ. They were interpolated to 4×4×4 wavevectors, with the long-ranged forces of the Born charges. A mode's diffusivity sums its couplings to the others by the heat flux, and we gave that sum's delta function a Gaussian's standard deviation of 1.7 meV, which is four spacings of the lower half of the modes. The modes have Bose–Einstein statistics, and the structure is frozen at every temperature. Anharmonicity, the long free paths of sound waves, any electrons' heat and a film's interfaces are left out.", "known_error": "It usually reads low, and it failed its check on films. For about 55 bulk oxide glasses at room temperature, it gave a median 0.8 of the measured value, and 0.65 to 1.1 for eight in ten. About a quarter of those were measured as diffusivities, which we multiplied by our own heat capacities. For 19 oxide and nitride films the median was 0.8 too, but that range was 0.5 to 1.6, and it predicted the changes between one laboratory's films no better than assuming none. In–Zn and In–Ga–Zn oxides read 0.45 to 0.75, and no oxide of Hf or Zr could be checked. Other temperatures are nearly unchecked, and the cold values can be much lower still, as Si₃N₄'s was at 100 K.", "at_300_k_w_per_m_k": 0.658, "along_x_y_and_z_at_300_k_w_per_m_k": [0.583, 0.612, 0.779], "by_temperature_w_per_m_k": {"100 K": 0.345, "150 K": 0.459, "200 K": 0.543, "250 K": 0.607, "300 K": 0.658, "400 K": 0.734, "500 K": 0.787, "600 K": 0.825}}, "dielectric_response": {"method": "Perturbation theory in r²SCAN+rVV10 by our DFT code, on a shifted 2×2×2 mesh, with the ions' part from the harmonic modes at Γ. One soft mode can dominate that part in a cell.", "known_error": "These weren't themselves checked against measurements. In 356 oxide cells both constants were a median 2% above those of a method in VASP, whose static constant erred by about 25% against measured oxides. That one was 1.6 to 1.8 times too high for five of nine films with much La or Zr, and only 0.4 to 0.6 of the four highest measured constants, those of Nb₂O₅, SrTa₂O₆, LaLuO₃ and a bismuth borate.", "electronic_dielectric_constant": 2.3, "static_dielectric_constant": 4.7, "mean_born_charges_e": {"B": 2.26, "O": -1.58, "P": 3.45, "Si": 3.33, "Zn": 1.98}}, "notes_on_the_results": {"caution": ["In this cell, as last relaxed in r²SCAN+rVV10 by our DFT code, boron has only two neighbours within 2 Å at 1 of 19 sites. The learned potential's fast quench often leaves such atoms, which a real glass needn't have. In r²SCAN+rVV10, cells with them typically have a harmonic mode at 1,800 to 2,100 cm⁻¹, which cells without them lack."]}, "run_times": ["r²SCAN+rVV10 relaxation, perturbation theory with a field and Allen–Feldman sums in our DFT code (101 atoms): 465 s on 16 vCPUs (AMD EPYC)."]}